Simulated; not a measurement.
{"formula": "Rb2PbU3O12", "space_group": "R-3m", "property": "effective masses", "method": {"name": "r²SCAN without spin–orbit coupling or phonons, as the bare bands' conductivity masses, averaged over each edge's carriers at 300 K", "program": "The DFT code and BoltzTraP2 26.3.1"}, "notes": ["A carrier's mass is the harmonic mean over directions.", "The distance to the next band is the least at one k-point, among the states within 0.1 eV of the edge.", "A density-of-states mass gives the effective density of states at 300 K, and can lie under the conductivity mass where a band isn't parabolic.", "In reality an actinide's 5f bands are much changed by spin–orbit coupling and by correlation, which are left out, so the figures for any edge that is made of them are only a rough guide.", "Coordinates of k are in the reciprocal axes of the conventional cell.", "The remaining notes are on the crystal's structure and ground state.", "Where empty 5f levels set the gap, that in r²SCAN can be far narrower than a hybrid functional's, and we haven't tested it against measurement.", "With spin–orbit coupling a gap in r²SCAN is usually too narrow, so it needn't be nearer the real one than the gap without."], "caution": "Some of these results are doubtful; see the notes after them.", "values": {"electron_mass_mₑ": 5.9, "electron_masses_by_direction_mₑ": {"in the ab plane": 6.0, "along c": 5.8}, "electron_density_of_states_mass_mₑ": 3.9, "effective_density_of_conduction_states_at_300_K_per_cm3": 2e+20, "conduction_bottom_at": "zone-boundary point k = (0, 0, 1.5)", "distance_to_the_next_conduction_band_eV": 0.01, "hole_mass_mₑ": 2.4, "hole_masses_by_direction_mₑ": {"in the ab plane": 6.1, "along c": 1.1}, "hole_density_of_states_mass_mₑ": 7.5, "effective_density_of_valence_states_at_300_K_per_cm3": 5.2e+20, "valence_top_at": "Γ", "distance_to_the_next_valence_band_eV": 0.04}, "structure": {"cell": {"a": 7.956, "c": 18.795}, "sites": [["Rb", "6c", 0, 0, 0.3786], ["Pb", "3a", 0, 0, 0], ["U", "9d", 0.5, 0, 0.5], ["O", "18h", 0.1273, 0.8727, 0.1856], ["O", "18h", 0.1308, 0.8692, 0.9363]], "relaxed_in": "r²SCAN", "starting_structure": "a calculated one from the Alexandria database"}, "ground_state": {"method": "r²SCAN", "program": "dft", "energy_above_hull_meV_per_atom": 47, "magnetic_order": "none"}, "notes_on_the_results": {"notes": ["HSE06 puts the valence top at zone-boundary point k = (0, 0, 1.5), so the holes' masses may differ from these.", "With spin–orbit coupling the conduction bottom is at Γ, so the electrons' masses may differ from these."], "on_the_method": {"known_error": "We have no test on bands as narrow as its electrons', whose masses depend strongly on the functional, and whose real carriers often hop as small polarons."}}, "run_times": {"this_property": ["r²SCAN single point with band energies, 2 runs (18 atoms, 3×3×3 k-mesh): 14 s (bands at 1 k-point) and 28 s (bands at 28 k-points) on 4 vCPUs (Intel Xeon).", "r²SCAN single point with band energies, 4 runs (18 atoms, 3×3×3 k-mesh): from 11 s (bands at 168 k-points) to 47 s (bands at 320 k-points) on 16 vCPUs, summing to 1.9 min.", "BoltzTraP2, band interpolation and Boltzmann transport (18 atoms, 10 bands, 435 irreducible k-points): 8 s on 4 vCPUs (AMD EPYC).", "Together these used 34 vCPU-minutes."]}}